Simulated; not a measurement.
{"formula": "Na4FeSbO6", "space_group": "C2", "property": "effective masses", "method": {"name": "r²SCAN+U without spin–orbit coupling or phonons, as the bare bands' conductivity masses, averaged over each edge's carriers at 300 K", "program": "The DFT code and BoltzTraP2 26.3.1"}, "notes": ["A carrier's mass is the harmonic mean over directions.", "The distance to the next band is the least at one k-point, among the states within 0.1 eV of the edge.", "The masses are averaged over magnetic domains.", "The moments are held in their order, which a real crystal may have lost at 300 K. Another order, even of nearly the same energy, can halve or double a heavy mass.", "Values are capped at 50 mₑ. A heavier mass is only rough, and the interpolation's noise can make it far too light.", "These masses can depend strongly on the U, and with the same U two codes differed by a quarter in one of our tests. Real carriers in such a crystal may hop as small polarons, which are left out.", "The remaining notes are on the crystal's structure and ground state.", "In our tests on oxides, the gap in r²SCAN with a U missed measured ones by 0.5 eV on average, and was about as often too wide as too narrow.", "r²SCAN+U can choose the wrong magnetic order, or give one to a crystal that really has none."], "caution": "Some of these results are doubtful; see the notes after them.", "values": {"electron_mass_mₑ": 5.3, "electron_masses_by_direction_mₑ": {"along b": 2.9, "at 2° from a": 5.0, "at 2° from the normal to the ab plane": "over 50"}, "electron_density_of_states_mass_mₑ": 4.6, "effective_density_of_conduction_states_at_300_K_per_cm3": 2.5e+20, "distance_to_the_next_conduction_band_of_its_spin_eV": 0.12, "hole_mass_mₑ": 14, "hole_masses_by_direction_mₑ": {"at 6° from the normal to the bc plane": 11, "along b": 12, "at 6° from c": 23}, "hole_density_of_states_mass_mₑ": 13, "effective_density_of_valence_states_at_300_K_per_cm3": 1.2e+21, "distance_to_the_next_valence_band_of_its_spin_eV": 0.03}, "structure": {"cell": {"a": 5.424, "b": 9.38, "c": 5.696, "beta": 108.94}, "sites": [["Na", "2a", 0, 0, 0], ["Na", "2a", 0, 0.3158, 0], ["Na", "2a", 0, 0.6643, 0], ["Na", "2b", 0, 0.1589, 0.5], ["Fe", "2b", 0, 0.8269, 0.5], ["Sb", "2b", 0, 0.4918, 0.5], ["O", "4c", 0.199, 0.6548, 0.7086], ["O", "4c", 0.2496, 0.8469, 0.2914], ["O", "4c", 0.2369, 0.475, 0.293]], "relaxed_in": "r²SCAN+U (U = 2.5 eV on Fe)", "starting_structure": "a guess, made by putting other elements into another crystal's structure, and relaxing or resizing it with learned potentials"}, "ground_state": {"method": "r²SCAN+U", "program": "dft", "energy_above_hull_meV_per_atom": 0, "magnetic_order": "antiferromagnetic"}, "notes_on_the_results": {"notes": ["Electrons: 2.87 mₑ along b, 5.02 at 2° from a and 65 at 2° from the normal to the ab plane, with a harmonic mean of 5.32. Their density-of-states mass, with all bands and valleys, is 4.59 mₑ. At the edge's own wavevector, the next band of its spin lies 0.22 eV higher. Among the states within 0.1 eV of the edge, that vertical distance falls to about 0.12 eV.", "The magnetic cell is twice as large as the crystal's primitive cell. That folds the bands, so the next band can be the same one, brought from another wavevector."], "on_the_method": {"known_error": "We have no test on magnets or on bands as narrow as its electrons' and holes', whose masses depend strongly on the functional and the U, and whose real carriers often hop as small polarons."}}, "run_times": {"this_property": ["r²SCAN+U single point with band energies, 6 runs (24 atoms, 144 k-points, spin-polarised): from 38 s (bands at 1 k-point) to 2.7 min (bands at 320 k-points) on 16 vCPUs, summing to 8.8 min.", "BoltzTraP2, band interpolation and Boltzmann transport (24 atoms, 10 bands, 396 irreducible k-points): 9 s on 4 vCPUs (Intel Xeon).", "Together these used 2.4 vCPU-hours."]}}